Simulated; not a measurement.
{"formula": "LiSCN", "space_group": "Pnma", "property": "orbital make-up of the electronic states", "method": {"name": "r²SCAN, with Löwdin's projections of the states", "program": "our DFT code", "known_error": "In our tests on 61 crystals, our DFT code and VASP agreed within 0.05 eV on a centre and 1 point on a share nine times in ten, but another choice of orbitals often changes a share by 10 to 60% of itself, and typically moves a centre by 0.1 eV, or by 0.3 for an early metal's d and 0.7 for a metal's p."}, "notes": ["Our DFT code projects the states on free atoms' orbitals, made orthogonal by Löwdin's method, and our own script averages over energy, so counts and shares are approximate.", "A shell's centre is the mean energy of the middle 80% of its filled states, over all its element's atoms, and its marks are the means around their 10% and 90% points. Its count includes its share of the bonds, so a formally empty shell has one too.", "What a shell has below the lowest energy that is counted, as in the 2s bands of N, O and F, is left out, so its count can be short.", "Energies are from the valence-band top, and states are counted down to −12 eV. A shell may have gaps between its marks, so its centre is a mean and needn't be a level. Weight in a distant band can pull a mark far out, and the centre too.", "The shares of the highest filled and the lowest empty state are means over any states that are degenerate with them. Those within 0.3 eV can differ, since a flatter band nearby can outweigh that state.", "The rest of the states lies in shells that aren't named, such as most elements' outer s, or in no orbital, as between the atoms. Most metals' empty p shells aren't projected on, so their neighbours' counts and shares take in part of that weight.", "The remaining notes are on the crystal's structure and ground state.", "The gap in r²SCAN is typically 20 to 30% too narrow, by our tests."], "structure": {"cell": {"a": 12.436, "b": 3.668, "c": 5.292}, "sites": [["Li", "4c", 0.0929, 0.25, 0.0463], ["C", "4c", 0.3892, 0.25, 0.114], ["N", "4c", 0.4412, 0.25, 0.3008], ["S", "4c", 0.3154, 0.25, 0.862]], "relaxed_in": "r²SCAN", "starting_structure": "a calculated one from the Materials Project"}, "values": {"filled_shells": {"C 2p": {"electrons_per_atom": 2.1, "centre_eV": -4.62, "lower_mark_eV": -5.7, "upper_mark_eV": -4.0}, "N 2p": {"electrons_per_atom": 3.8, "centre_eV": -4.01, "lower_mark_eV": -6.0, "upper_mark_eV": -1.0}, "S 3p": {"electrons_per_atom": 4.3, "centre_eV": -2.51, "lower_mark_eV": -6.5, "upper_mark_eV": -0.6}}, "shares_within_0.3_eV_of_the_valence_band_top_percent": {"S 3p": 75, "N 2p": 23, "C 2p": 1, "the rest": 1}, "shares_within_0.3_eV_of_the_conduction_band_bottom_percent": {"C 2p": 42, "N 2p": 29, "S 3p": 9, "the rest": 21}, "shares_of_the_highest_filled_state_percent": {"S 3p": 76, "N 2p": 22, "C 2p": 1, "the rest": 1}, "shares_of_the_lowest_empty_state_percent": {"C 2p": 40, "N 2p": 28, "S 3p": 9, "the rest": 22}}, "ground_state": {"method": "r²SCAN", "program": "our DFT code", "energy_above_hull_meV_per_atom": 122, "magnetic_order": "none"}, "run_times": {"this_property": ["Our DFT code, r²SCAN single point with density of states (16 atoms, 105 k-points, 825-point k-mesh for the density of states): 17 s on 16 vCPUs (AMD EPYC)."]}}